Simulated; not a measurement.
{"formula": "CsCl", "space_group": "Pm-3m", "property": "orbital make-up of the electronic states", "method": {"name": "r²SCAN+rVV10, with Löwdin's projections of the states", "program": "our DFT code", "known_error": "In our tests on 61 crystals, our DFT code and VASP agreed within 0.05 eV on a centre and 1 point on a share nine times in ten, but another choice of orbitals often changes a share by 10 to 60% of itself, and typically moves a centre by 0.1 eV, or by 0.3 for an early metal's d and 0.7 for a metal's p."}, "notes": ["Our DFT code projects the states on free atoms' orbitals, made orthogonal by Löwdin's method, and our own script averages over energy, so counts and shares are approximate.", "A shell's centre is the mean energy of the middle 80% of its filled states, over all its element's atoms, and its marks are the means around their 10% and 90% points. Its count includes its share of the bonds, so a formally empty shell has one too.", "Energies are from the valence-band top, and states are counted down to −17 eV. A shell may have gaps between its marks, so its centre is a mean and needn't be a level. Weight in a distant band can pull a mark far out, and the centre too.", "The shares of the highest filled and the lowest empty state are means over any states that are degenerate with them. Those within 0.3 eV can differ, since a flatter band nearby can outweigh that state.", "The empty d shell of Cs isn't projected on, so the other atoms' shares take in part of that weight.", "These states are calculated without spin–orbit coupling, which would split Cs 5p.", "The remaining notes are on the crystal's structure and ground state.", "The gap of a halide in r²SCAN+rVV10 is typically 25 to 35% too narrow, by our tests."], "caution": "Some of these results are doubtful; see the notes after them.", "values": {"filled_shells": {"Cs 5p": {"electrons_per_atom": 6.0, "centre_eV": -6.2, "lower_mark_eV": -6.6, "upper_mark_eV": -5.8}, "Cl 3p": {"electrons_per_atom": 5.8, "centre_eV": -0.48, "lower_mark_eV": -0.9, "upper_mark_eV": -0.2}}, "shares_within_0.3_eV_of_the_valence_band_top_percent": {"Cl 3p": 97, "the rest": 3}, "shares_within_0.3_eV_of_the_conduction_band_bottom_percent": {"the rest": 100}, "shares_of_the_highest_filled_state_percent": {"Cl 3p": 97, "the rest": 3}, "shares_of_the_lowest_empty_state_percent": {"the rest": 100}}, "structure": {"cell": {"a": 4.085}, "sites": [["Cs", "1a", 0, 0, 0], ["Cl", "1b", 0.5, 0.5, 0.5]], "relaxed_in": "r²SCAN+rVV10", "starting_structure": "a measured one from the Crystallography Open Database"}, "ground_state": {"method": "r²SCAN+rVV10", "program": "our DFT code", "energy_above_hull_meV_per_atom": 0, "magnetic_order": "none"}, "notes_on_the_results": {"notes": ["The highest energy at which Cs 5p holds most of the states is −5.62 eV, and the next band begins 4.40 eV above that.", "The rest of the states lies in shells that aren't named, such as most elements' outer s, or in no orbital, as between the atoms. At the conduction-band bottom it is so large that the named shells are a poor description. Most metals' empty p shells aren't projected on, so their neighbours' counts and shares take in part of that weight."]}, "run_times": {"this_property": ["Our DFT code, r²SCAN+rVV10 single point with density of states (2 atoms, 6×6×6 k-mesh, 14×14×14 k-mesh for the density of states): 4 s on 4 vCPUs (AMD EPYC)."]}}